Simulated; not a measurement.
{"formula": "Ag2SiSe3", "space_group": "Cc", "property": "effective masses", "method": {"name": "r²SCAN+rVV10 without spin–orbit coupling or phonons, as the bare bands' conductivity masses, averaged over each edge's carriers at 300 K", "program": "The DFT code and BoltzTraP2 26.3.1", "known_error": "In our tests against HSE06 with spin–orbit coupling, r²SCAN's mean masses were 8% off for the electrons of 12 semiconductors and 13% off for the holes of nine, which were mostly too light."}, "notes": ["A carrier's mass is the harmonic mean over directions.", "The distance to the next band is the least at one k-point, among the states within 0.1 eV of the edge.", "Coordinates of k are in the reciprocal axes of the conventional cell.", "The remaining notes are on the crystal's structure and ground state.", "r²SCAN+rVV10 puts Cu's and Ag's filled d levels too high, so such a compound's gap is typically 0.6 to 1.1 eV too narrow, and can close."], "caution": "The crystal's structure or ground state is in some doubt; see the notes after the results.", "structure": {"cell": {"a": 6.525, "b": 12.855, "c": 6.593, "beta": 91.05}, "sites": [["Ag", "4a", 0.1171, 0.1327, 0.1661], ["Ag", "4a", 0, 0.2659, 0.5], ["Si", "4a", 0.5052, 0.0734, 0.5328], ["Se", "4a", 0.1658, 0.439, 0.3517], ["Se", "4a", 0.1146, 0.2755, 0.8966], ["Se", "4a", 0.1638, 0.0666, 0.5377]], "relaxed_in": "r²SCAN+rVV10", "starting_structure": "a calculated one from the Open Quantum Materials Database"}, "values": {"electron_mass_mₑ": 0.23, "electron_masses_by_direction_mₑ": {"at 7° from c": 0.18, "along b": 0.23, "at 7° from the normal to the bc plane": 0.3}, "electron_density_of_states_mass_mₑ": 0.23, "effective_density_of_conduction_states_at_300_K_per_cm3": 2.7e+18, "conduction_bottom_at": "Γ", "distance_to_the_next_conduction_band_eV": 1.18, "hole_mass_mₑ": 1.9, "hole_masses_by_direction_mₑ": {"at 3° from the normal to the bc plane": 1.1, "along b": 2.5, "at 3° from c": 4.0}, "hole_density_of_states_mass_mₑ": 3.6, "effective_density_of_valence_states_at_300_K_per_cm3": 1.7e+20, "valence_top_at": "near k = (0.43, 0, −0.02)", "distance_to_the_next_valence_band_eV": 0.15}, "ground_state": {"method": "r²SCAN+rVV10", "program": "dft", "energy_above_hull_meV_per_atom": 10, "magnetic_order": "none"}, "notes_on_the_results": {"notes": ["The remaining notes are on the crystal's structure and ground state.", "The crystal's relaxation moved far from the starting structure."]}, "run_times": {"this_property": ["r²SCAN+rVV10 single point with band energies, 6 runs (12 atoms, 36 k-points): from 15 s (bands at 64 k-points) to 33 s (bands at 296 k-points) on 16 vCPUs (AMD EPYC), summing to 2.6 min.", "r²SCAN+rVV10 single point with band energies (12 atoms, 36 k-points, bands at 1 k-point): 18 s on 4 vCPUs (AMD EPYC).", "BoltzTraP2, band interpolation and Boltzmann transport (12 atoms, 3 bands, 754 irreducible k-points): 37 s on 4 vCPUs (Intel Xeon).", "Together these used 45 vCPU-minutes."]}}